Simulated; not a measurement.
{"formula": "Sc2Pd3Ge2", "space_group": "C2/m", "property": "Bader charges", "method": {"name": "r²SCAN, with Bader's analysis of the density", "program": "our DFT code", "known_error": "In our tests on over 100 crystals, our DFT code's and VASP's mean charges of an element differed by 0.01 e in the median, and by about 0.3 e at most, in perchlorates, where our DFT code's match a calculation with all the electrons."}, "notes": ["Sites are numbered by element in the order of the structure's list, and are given only where an element's atoms differ by 0.05 e or more.", "A Bader charge is not an oxidation state: in a salt it's usually smaller, and in an alloy it also counts how the atoms share the space.", "Our own script averages the atoms' charges, and gives any maximum of the density on a bond between two like atoms of a non-metal or metalloid to those atoms.", "Electrons between the atoms, as in an electride, count as an atom's unless the density has a maximum there."], "values": {"mean_charges_e": {"Sc": 1.63, "Pd": -0.67, "Ge": -0.63}, "charges_of_unlike_sites_e": {"Pd1": -0.73, "Pd2": -0.63}, "mean_basin_volumes_Å3": {"Sc": 11.1, "Pd": 19.2, "Ge": 19.5}}, "structure": {"cell": {"a": 9.786, "b": 4.026, "c": 6.11, "beta": 99.41}, "sites": [["Sc", "4i", 0.3843, 0, 0.6964], ["Pd", "2a", 0, 0, 0], ["Pd", "4i", 0.3095, 0, 0.1378], ["Ge", "4i", 0.1027, 0, 0.6472]], "relaxed_in": "r²SCAN", "starting_structure": "a calculated one from the Alexandria database"}, "ground_state": {"method": "r²SCAN", "program": "our DFT code", "energy_above_hull_meV_per_atom": 89, "magnetic_order": "none"}, "run_times": {"this_property": ["Our DFT code, r²SCAN single point with Bader charges (7 atoms, 768 k-points): 9 s on 16 vCPUs (AMD EPYC)."]}}